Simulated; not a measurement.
{"formula": "CuGaO2", "space_group": "Pna2_1", "property": "point defect", "of": {"defect": "O vacancy", "site": ["O", "4a", 0.0584, 0.6032, 0.6083]}, "method": {"name": "r²SCAN supercell at one k-point, searched from several starting structures in PBEsol, corrected for its size, and set against HSE06's band edges", "program": "VASP 6.6.1, with our DFT code for the band edges and the permittivity, and pydefect 0.10.1 for the correction", "known_error": "Seven anion vacancies' levels were 0.6 eV from measured ones on average; formation energies were 0.5 eV off for Schottky and Frenkel pairs, nearly all in halides, and a like calculation of neutral oxygen vacancies was 0.8 eV off."}, "notes": ["The remaining notes are on the crystal's structure and ground state.", "r²SCAN binds monovalent Cu in oxides too weakly against divalent Cu and the metal, by about 0.1 eV for each Cu atom in our test against measurement. So it makes Cu₂O unstable against CuO and Cu, though the real one is stable.", "r²SCAN puts Cu's and Ag's filled d levels too high, so such a compound's gap is typically 0.8 to 1.5 eV too narrow, and can close."], "caution": "Some of these results are doubtful; see the notes after them.", "structure": {"cell": {"a": 5.5, "b": 6.618, "c": 5.236}, "sites": [["Cu", "4a", 0.0133, 0.1201, 0], ["Ga", "4a", 0.0799, 0.6229, -0.0384], ["O", "4a", 0.0584, 0.6032, 0.6083], ["O", "4a", 0.1001, 0.1548, 0.5669]], "relaxed_in": "r²SCAN", "starting_structure": "a calculated one from the Materials Project"}, "values": {"stable_charges": null, "transition_levels": null, "formation_energy_with_fermi_level_at_valence_band_top_eV": null, "formation_energy_with_fermi_level_in_mid_gap_eV": null}, "ground_state": {"method": "r²SCAN", "program": "our DFT code", "energy_above_hull_meV_per_atom": 174, "magnetic_order": "none"}, "notes_on_the_results": {"notes": ["Charges from +2 to 0 were calculated, in a supercell of 64 atoms whose images lie 10.1 Å apart. There, at one mean-value k-point, away from Γ, VASP relaxed seven defect structures with PBEsol, and then, with r²SCAN, the best at each charge that the defect held. A relaxation stops, often at its first step in the second functional, once it is predicted to gain under 4 meV more in the first or 8 meV in the second, and that gain is counted. One that runs out of steps may have up to 50 meV left. The size correction (after Kumagai and Oba) uses a static permittivity of 8.4 to 14.0 by axis. Of two sites it is on the one that is lowest at a charge of +2, by 0.03 eV in PBEsol. Its other charges were started only there, and on another site its levels may differ.", "The band edges are HSE06's, by our DFT code, 1.6 eV apart. Aligned by the mean electrostatic potential, HSE06's valence-band top lies 1.07 eV below r²SCAN's, and its conduction-band bottom 0.06 eV below r²SCAN's, whose gap is 0.54 eV with the supercell's settings. Unless it is said below, a deep level stays put while those edges move, so its depth changes by that edge's shift.", "The defect's levels aren't settled, since the perfect crystal itself gains by the distortion that the defect sets off.", "What follows is what came out all the same, and none of it is settled. Started from the distortion around one of the defect's states, the perfect supercell falls by 0.39 eV in PBEsol, and each state's energy may hold a gain of that kind. The states that are counted give no level in the gap.", "At a charge of 0, its 2 nearest Ga (at first 1.85 Å away) move about 0.15 Å inwards, and its nearest Cu (at first 1.96 Å away) moves about 0.5 Å inwards.", "Formation energy, not settled: 1.11 eV with the Fermi level in mid-gap (1.11 eV at the valence-band top and 1.11 eV at the conduction-band bottom), under the conditions of growth that favour the defect most, with a chemical potential, counted from the element at 0 K, of −1.54 eV for O, in equilibrium with elemental Cu and solid CuO from the Materials Project. These energies put the crystal 161 meV per atom above its competing phases of other formulas, so it is taken as level with them, which narrows the chemical potentials' range or fixes them.", "No run was made at a negative charge, since the search stops where PBEsol shows no level of the defect's own for more electrons, so such a state isn't ruled out.", "The remaining notes are on the crystal's structure and ground state.", "The crystal lies 174 meV per atom above another structure of this formula, one from the Materials Project in space group R-3m."]}, "run_times": {"this_property": ["Our DFT code, r²SCAN single point (16 atoms, 48 k-points): 16 s on 4 vCPUs (Intel Xeon Platinum 8259CL).", "Our DFT code, HSE06 single point (16 atoms, 72 k-points): 64 s on 16 vCPUs (AMD EPYC).", "Our DFT code, r²SCAN single point with band energies (16 atoms, 108 k-points, bands at 4 k-points): 11 s on 4 vCPUs (AMD EPYC 9R45).", "Our DFT code, r²SCAN DFPT Γ-point phonons, permittivity and Born charges with their ground state (16 atoms, 200 k-points, further k-points of its own for the field's response): 18 min on 4 vCPUs (Intel Xeon Platinum 8488C).", "pydefect, finite-size charge corrections, 4 runs: 2 to 3 s each on 4 vCPUs, summing to 9 s.", "Its runs, timed or not, include those on the perfect crystal, and any on an element, but not those behind its hull of competing phases."]}}